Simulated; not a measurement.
{"formula": "Pd5Si2", "space_group": "C2/c", "property": "electron–phonon coupling and superconductivity", "method": {"name": "Harmonic phonons and their coupling to the electrons by linear response in r²SCAN, without spin–orbit coupling, and then the isotropic Eliashberg equations, with an assumed μ* of 0.13, the conventional value (arXiv:cond-mat/9604124), which we take at the phonons' root mean square energy", "program": "dft", "known_error": "In our tests on 39 superconductors it gave 0.3 to 5.5 times the measured transition temperature, and typically 1.3 times, on 20 its λ was typically 1.5 times the value inferred from experiment, and a few metals that hardly superconduct, or don't, got transitions of up to 12 K."}, "notes": ["The mesh of phonons stands for a supercell 11 Å wide. The electrons' smearing of 0.4 eV, with which the phonons were calculated, can hide a weak charge-density wave. For the sums over the Fermi surface, the phonons and their coupling were interpolated onto a much denser mesh.", "With an eighth of the points on the mesh for the Fermi surface, λ comes out within 1%, and the transition within 0.1 K. The full mesh's density of states is within 3% of the converged one. The phonons' own mesh wasn't refined. At q = (0, 0, 0.5), q = (0.5, 0.5, 0), q = (0.5, 0.5, −0.5) and q = (1, 0, 0) in the reciprocal axes of the cell that is given, where a distortion would double the primitive cell, the phonons are merely interpolated, so an instability there could be missed.", "A transition temperature of zero means that none was found down to 0.1 K.", "Our own script gets the gap at 0 K, which is Δ and not 2Δ, from the isotropic transition by Mitrović's fit, the coherence length from that gap, and the penetration depth from λ and the plasma energy, as means over directions for a crystal without defects."], "caution": "Some of these results are doubtful; see the notes after them.", "values": {"electron_phonon_coupling_lambda": 0.38, "lambda_by_the_element_that_moves": {"Pd": 0.32, "Si": 0.06}, "three_lowest_branches_share_of_lambda_percent": 35, "most_strongly_coupled_share_of_the_zone_that_gives_half_of_lambda_percent": 45, "superconducting_temperature_K": 0.12, "superconducting_temperature_at_other_mu_star_K": {"0.10": 0.3, "0.16": 0}, "superconducting_temperature_anisotropic_K": 0.15, "superconducting_temperature_by_mcmillans_formula_K": 0.15, "superconducting_temperature_by_allen_and_dynes_formula_K": 0.15, "superconducting_gap_meV": 0.018, "london_penetration_depth_nm": 60, "coherence_length_nm": 4300, "sommerfeld_coefficient_with_phonon_enhancement_mJ_per_K2_per_mol_of_formula_units": 7.1, "states_of_both_spins_at_fermi_level_per_eV_per_atom": 0.31, "plasma_energy_eV": 3.9, "root_mean_square_fermi_speed_1e6_m_per_s": 0.52, "coupling_weighted_logarithmic_mean_phonon_energy_meV": 9.9, "coupling_weighted_root_mean_square_phonon_energy_meV": 17, "lambda_times_mean_square_phonon_energy_meV2": 120, "phonon_energy_below_which_half_of_lambda_lies_meV": 8.9, "highest_phonon_energy_meV": 50}, "structure": {"cell": {"a": 12.935, "b": 5.787, "c": 5.549, "beta": 97.68}, "sites": [["Pd", "4e", 0, 0.0423, 0.25], ["Pd", "8f", 0.0907, 0.3716, 0.9615], ["Pd", "8f", 0.2213, 0.0698, 0.3038], ["Si", "8f", 0.1115, 0.2352, 0.5655]], "relaxed_in": "r²SCAN", "starting_structure": "a calculated one from the Alexandria database"}, "ground_state": {"method": "r²SCAN", "program": "dft", "energy_above_hull_meV_per_atom": 40, "magnetic_order": "none"}, "notes_on_the_results": {"notes": ["The anisotropic transition temperature is from equations that let the gap vary over the Fermi surface, and follow the density of states away from the Fermi level. At a quarter of that temperature, the middle 90% of the states at the Fermi level have gaps of 0.014 to 0.030 meV, a spread of 73% of their mean. With a transition under 1 K, that spread is unsure, and isn't among the values."]}, "run_times": {"this_property": ["r²SCAN single point (14 atoms, 48 k-points): 14 s on 4 vCPUs (Intel Xeon).", "r²SCAN single point (14 atoms, 420 k-points): 25 s on 16 vCPUs (Intel Xeon).", "r²SCAN relaxation (14 atoms, 192 k-points, 3 steps): 15 s on 16 vCPUs (Intel Xeon).", "r²SCAN DFPT electron–phonon coupling with its ground state, Boltzmann resistivity and Eliashberg equations (14 atoms, 162 k-points, 6-point q-mesh, 3,072-point fine k- and q-mesh): 76 min on 60 vCPUs (Intel Xeon).", "Together these used 77 vCPU-hours."]}}